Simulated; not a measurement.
{"material": "Ce(111) on B-ended YB₂(0001) (aluminium diboride structure)", "family": "metal films on borides", "design": {"metal": "Ce(111)", "substrate": "YB2(0001):B"}, "interface": "Ce(111) on B-ended YB₂(0001) (aluminium diboride structure)", "metal_structure": "fcc", "model": "A clean film on a clean face, at 0 K. It is strained to a common cell with at least six of its atoms to a layer, and never to a smaller one or a multiple of that, even where the two lattices match, so it usually meets the face at many different sites. The work of adhesion is the work to part them, or twice the metal's surface energy if that is less. The contact angle follows from it by the Young–Dupré equation.", "method": "r²SCAN+rVV10 with PAW at 450 eV, in the DFT code. The learned potential PET-MAD searched for the face's reconstruction and the film's placing, and DFT relaxed the lowest that it found, with the ceramic's lower half held and the film's outer layers rigid. There is no dipole correction. Each material's crystal and surface energy, and an insulator's band edges, were calculated once beforehand, and aren't among this design's timed runs.", "check_against_measurements": {"summary": "The work of adhesion was compared with published wetting, mostly read at second hand (Samsonov 1973, Passerone 2006 and 2007, and others). Nearly all is of liquid drops, whose works were divided by 0.78, the median ratio of the liquids' measured tensions to the calculated surface energies. On 18 pairs, changes were 1.21 J/m² off, against 1.36 for predicting none. All 18 were calculated to wet fully, though 13 were measured at over 90°, perhaps on oxidised faces. Each value is then twice the metal's surface energy, whatever the substrate. With one disputed pair, Cu on TiB₂, the method is no better than predicting no change. The height is unchecked. Those pairs are all on TiB₂, ZrB₂ and HfB₂, so the other borides are unchecked, as are films of Sb, Bi and compounds.", "properties": {"work of adhesion": {"bar": "missed, with an error in a change of 1.21 J/m² where at most 0.45 was allowed, and 55% of signs right where 80% were needed", "least_change_taken_as_resolved": "1.3 J/m²"}}}, "warnings": ["This face's ending names its highest atoms, or an ionic crystal's highest cation, which needn't make up its whole outer plane."], "caution": "Some of these results are doubtful; see the notes after them.", "work_of_adhesion_J_per_m2": 2.87, "work_to_part_J_per_m2": 5.96, "work_to_part_before_sides_relax_J_per_m2": 6.31, "work_to_part_by_PET_MAD_J_per_m2": 5.8, "given_back_as_sides_relax_J_per_m2": {"film": 0.16, "ceramic": 0.18}, "contact_angle_degrees": 0, "metal_surface_energy_J_per_m2": 1.44, "ceramic_surface_energy_mean_of_both_faces_J_per_m2": 3.16, "first_layer_above_highest_ceramic_atom_angstrom": 1.97, "first_layer_to_nearest_ceramic_atom": {"Ce–B": {"least_angstrom": 2.72, "mean_angstrom": 2.73, "film_atoms": 7, "film_atoms_near_the_least": 7, "near_means_within_angstrom": 0.35}, "Ce–Y": {"least_angstrom": 3.9, "mean_angstrom": 3.91, "film_atoms": 7, "film_atoms_near_the_least": 7, "near_means_within_angstrom": 0.35}}, "in_the_top_angstrom_of_a_cell_of_the_bare_face": "2 B", "area_angstrom2": 65.8, "film_principal_strains": [0.0083, 0.0083], "angle_as_laid_between_film_shortest_in_plane_bond_and_face_shortest_repeat_degrees": 21.8, "k_mesh": [4, 4, 1], "crystals": ["YB₂ is indexed in P6/mmm, with a = 3.294 Å, c = 3.857 Å, as DFT relaxed it. It started from the Crystallography Open Database's entry 1510853, which PET-MAD relaxed first."], "structure_relaxed_by_PET_MAD": {"cell_angstrom": [[-1.647, 8.559, 0.0], [-8.236, 2.853, 0.0], [0.0, 0.0, 30.672]], "elements": ["B", "B", "B", "B", "B", "B", "B", "B", "B", "B", "B", "B", "B", "B", "Y", "Y", "Y", "Y", "Y", "Y", "Y", "B", "B", "B", "B", "B", "B", "B", "B", "B", "B", "B", "B", "B", "B", "Y", "Y", "Y", "Y", "Y", "Y", "Y", "B", "B", "B", "B", "B", "B", "B", "B", "B", "B", "B", "B", "B", "B", "Y", "Y", "Y", "Y", "Y", "Y", "Y", "Ce", "Ce", "Ce", "Ce", "Ce", "Ce", "Ce", "Ce", "Ce", "Ce", "Ce", "Ce", "Ce", "Ce", "Ce", "Ce", "Ce", "Ce", "Ce", "Ce", "Ce", "Ce", "Ce", "Ce", "Ce", "Ce", "Ce", "Ce"], "positions_angstrom": [[-3.301, 3.802, 15.142], [-8.239, 6.659, 15.141], [-1.639, 0.947, 15.128], [-6.585, 3.804, 15.138], [-1.651, 6.649, 15.13], [-6.594, 9.51, 15.13], [-4.939, 6.655, 15.12], [-1.652, 4.752, 15.144], [-6.587, 7.61, 15.136], [-8.238, 4.749, 15.136], [-4.941, 4.751, 15.133], [-8.236, 10.454, 15.138], [-3.302, 1.91, 15.136], [-3.295, 7.604, 15.12], [-8.237, 8.558, 13.202], [-4.943, 8.56, 13.201], [-6.59, 5.704, 13.204], [-3.294, 5.704, 13.201], [-4.942, 2.852, 13.203], [-1.647, 2.853, 13.203], [-9.882, 11.411, 13.201], [-3.293, 3.802, 11.266], [-8.234, 6.655, 11.266], [-1.645, 0.949, 11.266], [-6.587, 3.802, 11.265], [-1.646, 6.655, 11.265], [-6.587, 9.508, 11.264], [-4.94, 6.655, 11.265], [-1.647, 4.754, 11.266], [-6.588, 7.607, 11.266], [-8.236, 4.755, 11.265], [-4.941, 4.755, 11.265], [-8.235, 10.46, 11.265], [-3.294, 1.902, 11.265], [-3.294, 7.608, 11.265], [-8.236, 8.559, 9.332], [-4.942, 8.559, 9.332], [-6.589, 5.706, 9.332], [-3.294, 5.706, 9.332], [-4.942, 2.853, 9.332], [-1.647, 2.853, 9.332], [0.0, 0.0, 9.332], [-3.295, 3.804, 7.378], [-8.236, 6.657, 7.378], [-1.648, 0.951, 7.378], [-6.589, 3.804, 7.378], [-1.648, 6.657, 7.378], [-6.589, 9.51, 7.378], [-4.942, 6.657, 7.378], [-1.648, 4.755, 7.377], [-6.589, 7.608, 7.377], [-8.237, 4.755, 7.377], [-4.942, 4.755, 7.377], [-8.237, 10.461, 7.377], [-3.295, 1.902, 7.377], [-3.295, 7.608, 7.377], [-8.237, 8.559, 5.5], [-4.942, 8.559, 5.5], [-6.59, 5.706, 5.5], [-3.295, 5.706, 5.5], [-4.942, 2.853, 5.5], [-1.648, 2.853, 5.5], [-1.648, 8.559, 5.5], [-8.227, 8.565, 17.144], [-6.585, 5.733, 17.141], [-9.866, 11.378, 17.132], [-11.552, 8.572, 17.146], [-11.538, 14.246, 17.123], [-4.911, 8.578, 17.121], [-6.632, 11.405, 17.163], [-5.256, 11.256, 19.622], [-5.796, 7.896, 19.634], [-8.164, 13.256, 19.698], [-8.604, 10.026, 20.173], [-8.959, 7.045, 19.464], [-11.057, 12.323, 19.542], [-3.567, 6.119, 19.868], [-2.652, 4.221, 22.505], [-4.77, 9.519, 22.505], [-5.24, 6.258, 22.505], [-7.358, 11.557, 22.505], [-7.829, 8.296, 22.505], [-9.947, 13.595, 22.505], [-10.417, 10.334, 22.505], [-6.652, 9.791, 25.172], [-7.123, 6.53, 25.172], [-9.241, 11.829, 25.172], [-9.711, 8.568, 25.172], [-11.829, 13.867, 25.172], [-4.064, 7.753, 25.172], [-6.182, 13.052, 25.172]]}, "structure_relaxed_by_DFT": {"cell_angstrom": [[-1.647, 8.559, 0.0], [-8.236, 2.853, 0.0], [0.0, 0.0, 30.672]], "elements": ["B", "B", "B", "B", "B", "B", "B", "B", "B", "B", "B", "B", "B", "B", "Y", "Y", "Y", "Y", "Y", "Y", "Y", "B", "B", "B", "B", "B", "B", "B", "B", "B", "B", "B", "B", "B", "B", "Y", "Y", "Y", "Y", "Y", "Y", "Y", "B", "B", "B", "B", "B", "B", "B", "B", "B", "B", "B", "B", "B", "B", "Y", "Y", "Y", "Y", "Y", "Y", "Y", "Ce", "Ce", "Ce", "Ce", "Ce", "Ce", "Ce", "Ce", "Ce", "Ce", "Ce", "Ce", "Ce", "Ce", "Ce", "Ce", "Ce", "Ce", "Ce", "Ce", "Ce", "Ce", "Ce", "Ce", "Ce", "Ce", "Ce", "Ce"], "positions_angstrom": [[-3.297, 3.811, 15.113], [-8.24, 6.661, 15.123], [-1.643, 0.953, 15.116], [-6.589, 3.816, 15.116], [-1.654, 6.66, 15.111], [-6.59, 9.511, 15.126], [-4.944, 6.662, 15.113], [-1.653, 4.76, 15.113], [-6.589, 7.613, 15.121], [-8.236, 4.76, 15.125], [-4.945, 4.764, 15.113], [-8.237, 10.463, 15.118], [-3.295, 1.906, 15.116], [-3.296, 7.612, 15.11], [-8.236, 8.562, 13.181], [-4.944, 8.563, 13.18], [-6.591, 5.71, 13.179], [-3.297, 5.709, 13.172], [-4.944, 2.856, 13.18], [-1.648, 2.855, 13.179], [-9.884, 11.416, 13.179], [-3.295, 3.804, 11.251], [-8.237, 6.659, 11.25], [-1.648, 0.952, 11.25], [-6.59, 3.805, 11.25], [-1.647, 6.659, 11.25], [-6.59, 9.512, 11.252], [-4.943, 6.659, 11.25], [-1.647, 4.757, 11.25], [-6.59, 7.61, 11.25], [-8.237, 4.757, 11.252], [-4.943, 4.756, 11.25], [-8.237, 10.463, 11.25], [-3.295, 1.903, 11.25], [-3.295, 7.611, 11.25], [-8.236, 8.559, 9.332], [-4.942, 8.559, 9.332], [-6.589, 5.706, 9.332], [-3.294, 5.706, 9.332], [-4.942, 2.853, 9.332], [-1.647, 2.853, 9.332], [0.0, 0.0, 9.332], [-3.295, 3.804, 7.378], [-8.236, 6.657, 7.378], [-1.648, 0.951, 7.378], [-6.589, 3.804, 7.378], [-1.648, 6.657, 7.378], [-6.589, 9.51, 7.378], [-4.942, 6.657, 7.378], [-1.648, 4.755, 7.377], [-6.589, 7.608, 7.377], [-8.237, 4.755, 7.377], [-4.942, 4.755, 7.377], [-8.237, 10.461, 7.377], [-3.295, 1.902, 7.377], [-3.295, 7.608, 7.377], [-8.237, 8.559, 5.5], [-4.942, 8.559, 5.5], [-6.59, 5.706, 5.5], [-3.295, 5.706, 5.5], [-4.942, 2.853, 5.5], [-1.648, 2.853, 5.5], [-1.648, 8.559, 5.5], [-8.261, 8.557, 17.091], [-6.591, 5.739, 17.108], [-9.852, 11.406, 17.091], [-11.537, 8.564, 17.084], [-11.557, 14.264, 17.095], [-4.917, 8.574, 17.095], [-6.597, 11.425, 17.081], [-5.373, 11.225, 19.818], [-5.845, 7.909, 19.824], [-8.038, 13.297, 19.889], [-8.532, 9.942, 19.838], [-8.95, 6.79, 19.799], [-11.049, 11.981, 19.819], [-3.29, 5.915, 19.862], [-2.608, 4.156, 22.532], [-4.726, 9.455, 22.532], [-5.196, 6.194, 22.532], [-7.314, 11.493, 22.532], [-7.785, 8.232, 22.532], [-9.903, 13.531, 22.532], [-10.373, 10.27, 22.532], [-6.608, 9.726, 25.2], [-7.079, 6.466, 25.2], [-9.197, 11.764, 25.2], [-9.667, 8.504, 25.2], [-11.785, 13.802, 25.2], [-4.02, 7.688, 25.2], [-6.138, 12.987, 25.2]]}, "work_of_adhesion_is_capped": "The calculated work to part is larger than the metal's own work of cohesion, so the work of adhesion is the latter. The work to part is the interface's, and a margin of under about 0.1 J/m² doesn't settle which would break first.", "notes_on_the_results": {"warnings": ["The first layer's atoms have moved sideways against one another by 1.2 Å in rms, so that layer has turned or rearranged under the rest of the film, and the results are for that structure. In PET-MAD this placing takes 5.80 J/m² to part, against a median of 5.79 for all 16."]}, "run_times": ["search of a film's placings with PET-MAD (91 atoms): 116 s on 16 vCPUs (AMD EPYC).", "r²SCAN+rVV10 relaxation of a slab, 5 runs (28 to 91 atoms): 603 to 5,497 s each on 16 vCPUs (AMD EPYC, Intel Xeon).", "r²SCAN+rVV10 relaxation of a slab, 2 runs (63 atoms): 29 to 566 s each on 16 vCPUs (AMD EPYC)."]}